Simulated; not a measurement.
{"formula": "KTlS4", "space_group": "P1", "property": "relaxed structure and formation energy", "method": {"name": "r²SCAN+rVV10", "program": "our DFT code"}, "notes": ["The values with spin–orbit coupling rest on a further run, with no atom moved. All the others leave it out. In our tests on six compounds, our DFT code and VASP differed by 0.01 eV per atom on average in the coupling's effect on the formation energy.", "The hull is built from a list of measured and predicted phases of these elements, in the same method. Most of those were relaxed by a learned potential and then loosely by DFT, which in a few left the potential's cell as it was.", "Without spin–orbit coupling, which lowers free atoms of Tl, Pb, Bi and Po, the cohesive energy is too high.", "A label such as S1 counts that element's sites, in the structure's order.", "The formation energy is relative to bcc K, hcp Tl and orthorhombic S₈.", "Our list of phases has no other structure of this formula, so none was compared.", "Without spin–orbit coupling, a narrow gap in r²SCAN+rVV10 of a compound of Sb, Te, Hg or Tl can be too wide as well as too narrow.", "With spin–orbit coupling a gap in r²SCAN+rVV10 is usually too narrow, so it needn't be nearer the real one than the gap without."], "caution": "Some of these results are doubtful; see the notes after them.", "structure": {"cell": {"a": 4.368, "b": 4.963, "c": 7.198, "alpha": 85.24, "beta": 83.32, "gamma": 89.02}, "sites": [["K", "1a", 0, 0, 0], ["Tl", "1a", 0.0032, 0.4703, 0.3972], ["S", "1a", 0.4403, 0.5233, 0.7401], ["S", "1a", 0.5, 0.4942, 0.0192], ["S", "1a", 0.4938, 0.9981, 0.389], ["S", "1a", 0.5592, 0.9416, 0.6665]], "relaxed_in": "r²SCAN+rVV10", "before_relaxation": {"source": "a calculated one from the Alexandria database", "space_group": "P1", "cell": {"a": 4.668, "b": 4.936, "c": 7.649, "alpha": 85.15, "beta": 76.9, "gamma": 88.94}, "sites": [["K", "1a", 0, 0, 0], ["Tl", "1a", 0.0831, 0.4739, 0.4228], ["S", "1a", 0.4814, 0.5262, 0.7551], ["S", "1a", 0.505, 0.4974, 0.0209], ["S", "1a", 0.5631, 0.9999, 0.4167], ["S", "1a", 0.6022, 0.9505, 0.6791]]}}, "values": {"formation_energy_eV_per_atom": -0.48, "energy_above_hull_meV_per_atom": 55, "cohesive_energy_eV_per_atom": 3.08, "band_gap_eV": 0.7, "gap_is_direct": true, "least_direct_gap_eV": 0.7, "density_g_per_cm3": 4.0, "volume_Å3_per_atom": 25.74, "magnetic_order": "none", "formation_energy_with_spin_orbit_eV_per_atom": -0.456, "band_gap_with_spin_orbit_eV": 0.56, "least_direct_gap_with_spin_orbit_eV": 0.56, "dimensions_of_bonding": 3, "is_polar": true, "nearest_neighbours_Å": {"S–S": 2.05, "Tl–S": 3.15, "K–S": 3.25}, "neighbours": {"K": "10 S at 3.25 to 3.73 Å and 2 Tl at 3.72 and 3.84 Å [2 more S at 4.03 to 4.13 Å]", "Tl": "10 S at 3.15 to 3.68 Å and 2 K at 3.72 and 3.84 Å [2 more S at 4.07 to 4.14 Å]", "S1": "2 S at 2.05 and 2.16 Å (100° apart), 2 Tl at 3.30 and 3.32 Å and 2 K at 3.53 and 3.54 Å", "S2": "1 S at 2.05 Å, 4 K at 3.26 to 3.34 Å and 2 Tl at 3.27 and 3.68 Å", "S3": "1 S at 2.05 Å, 4 Tl at 3.15 to 3.41 Å and 2 K at 3.36 and 3.73 Å", "S4": "2 S at 2.05 and 2.16 Å (103° apart), 2 K at 3.25 and 3.28 Å and 2 Tl at 3.57 and 3.59 Å"}, "lowest_mixture_of_other_formulas": [{"formula": "K2S5", "space_group": "P2_12_12_1", "share_of_atoms": 0.389, "formation_energy_eV_per_atom": -0.723, "structure_is_from": "the Materials Project"}, {"formula": "Tl2S5", "space_group": "P2_12_12_1", "share_of_atoms": 0.389, "formation_energy_eV_per_atom": -0.2, "structure_is_from": "the Materials Project"}, {"formula": "KTlS2", "space_group": "I4/mcm", "share_of_atoms": 0.222, "formation_energy_eV_per_atom": -0.794, "structure_is_by_analogy": true}], "energy_above_that_mixture_meV_per_atom": 55}, "notes_on_the_results": {"notes": ["DFT reaches this structure both by itself and after a learned potential has taken the relaxation's first steps. No distortion of lower symmetry was looked for, except any that an order of spins or orbitals brings, so the crystal may be unstable against one.", "With a gap as narrow as this crystal's, r²SCAN+rVV10 can put the wrong valley lowest, as it does in Ge.", "The crystal's relaxation moved far from the starting structure.", "Through its 10 S, Tl shares faces with 4 Tl, and corners with 4 Tl. That count leaves out K.", "No moments survive from a start with parallel spins.", "The band gap is direct, at the zone-boundary point k = (0.5, 0, 0.5). Here k is in the reciprocal axes of the conventional cell."], "on_the_method": {"known_error": "On compounds with a large volume per atom in our tests, it missed measured formation enthalpies by 0.06 eV per atom and volumes by 1.7% on average. Its competing phases and elements may have used any of our builds. Put on one zero, their energies agreed within 0.13 meV per atom in nine of ten, but about one magnetic run in fifty ended in another state."}}, "run_times": {"relaxation_and_ground_state": ["The learned potential PET-MAD, first guess at the structure, which DFT may not use (6 atoms): 14 s on 4 vCPUs (AMD EPYC).", "Our DFT code, r²SCAN+rVV10 single point, 3 runs (6 atoms): from 5 s (84 k-points) to 7 s (72 k-points, spin-polarised) on 4 vCPUs (AMD EPYC), summing to 18 s.", "Our DFT code, r²SCAN+rVV10 single point (6 atoms, 280 k-points): 4 s on 16 vCPUs (AMD EPYC).", "Our DFT code, r²SCAN+rVV10 relaxation (6 atoms, 112 k-points, 12 steps): 17 s on 16 vCPUs (Intel Xeon).", "Our DFT code, r²SCAN+rVV10 relaxation, 2 runs (6 atoms): 8 s (36 k-points, 7 steps) and 9 s (40 k-points, 8 steps) on 4 vCPUs (AMD EPYC).", "Our DFT code, r²SCAN+rVV10 single point with band energies (6 atoms, 160 k-points, bands at 428 k-points): 7 s on 16 vCPUs (AMD EPYC).", "Our DFT code, r²SCAN+rVV10 single point with band energies (6 atoms, 160 k-points, bands at 22 k-points): 9 s on 4 vCPUs (AMD EPYC).", "Our DFT code, r²SCAN+rVV10+SOC single point with band energies, 2 runs (6 atoms, 84 k-points): 5 s (bands at 13 k-points) and 7 s (with a search for the band edges over many further k-points) on 16 vCPUs (AMD EPYC).", "Together these used 15 vCPU-minutes."]}}